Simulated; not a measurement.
{"formula": "C13H14O3", "space_group": "P-1", "property": "refractive index and optical absorption", "method": {"name": "r²SCAN+rVV10 by independent particles, moved to HSE06's gap, without excitons, local fields, phonons or spin–orbit coupling", "program": "dft", "known_error": "In our tests on three crystals of molecules or rare-gas atoms the refractive index was 6 to 9% too high, partly because their relaxed cells are denser than the measured ones."}, "notes": ["Local fields, which are strong in a molecule or a molecular ion, would lower the index most along its bonds, and can halve the birefringence, though they hardly changed a carbonate's.", "The onsets rest on HSE06's gap, which is too narrow in such crystals, and leave out excitons, which lower a real edge and so take back much of that error, or reverse it. In our two tests, that gap lay 0.3 and 0.4 eV above the measured edge of absorption.", "Coordinates of k are in the reciprocal axes of the conventional cell.", "The remaining notes are on the crystal's structure and ground state.", "In a crystal of molecules, the gap in r²SCAN+rVV10 was typically 35 to 45% narrower than by G₀W₀ in our tests."], "values": {"refractive_index_at_long_wavelengths": 1.73, "electronic_permittivity": 2.99, "refractive_index_at_589_nm": 1.77, "refractive_index_at_589_nm_by_polarisation": {"at 41° from a": 1.62, "nearly perpendicular to the ac plane": 1.8, "at 44° from c": 1.89}, "birefringence_at_long_wavelengths": 0.239, "birefringence_at_589_nm": 0.268, "abbe_number": 24, "onset_of_direct_absorption_at_1_per_μm_eV": 4.17, "onset_above_band_gap_eV": 0.04, "onset_of_direct_absorption_at_10_per_μm_eV": 4.38, "direct_absorption_at_589_nm_per_μm": 0, "efficiency_of_an_ideal_solar_cell_0.5_μm_thick_by_direct_absorption_percent": 0.0}, "structure": {"cell": {"a": 7.985, "b": 8.261, "c": 8.146, "alpha": 90.83, "beta": 85.33, "gamma": 78.9}, "sites": [["C", "2i", -0.0243, 0.2588, 0.3839], ["C", "2i", 0.0423, 0.6623, 0.1535], ["C", "2i", 0.1569, 0.1758, 0.3999], ["C", "2i", 0.178, 0.7091, 0.0362], ["C", "2i", 0.1999, 0.8724, 0.0256], ["C", "2i", 0.2085, 0.0796, 0.5237], ["C", "2i", 0.2867, 0.5904, 0.9343], ["C", "2i", 0.2794, 0.2042, 0.2622], ["C", "2i", 0.3268, 0.9146, 0.9171], ["C", "2i", 0.416, 0.6281, 0.8231], ["C", "2i", 0.4338, 0.7936, 0.8178], ["C", "2i", 0.4743, 0.3284, 0.7125], ["C", "2i", 0.4753, 0.5051, 0.2857], ["H", "2i", 0.0358, 0.6071, 0.615], ["H", "2i", 0.0304, 0.535, 0.1309], ["H", "2i", 0.0669, 0.7753, 0.7335], ["H", "2i", 0.0815, 0.2572, 0.858], ["H", "2i", 0.1104, 0.772, 0.5161], ["H", "2i", 0.0747, 0.6719, 0.2805], ["H", "2i", 0.117, 0.056, 0.6216], ["H", "2i", 0.1173, 0.9685, 0.103], ["H", "2i", 0.2705, 0.4638, 0.9437], ["H", "2i", 0.3415, 0.0224, 0.5307], ["H", "2i", 0.3461, 0.3386, 0.6709], ["H", "2i", 0.3448, 0.0411, 0.9101], ["H", "2i", 0.473, 0.2776, 0.8357], ["H", "2i", 0.4344, 0.7543, 0.3719], ["O", "2i", 0.2373, 0.2586, 0.1316], ["O", "2i", 0.3505, 0.4815, 0.3723], ["O", "2i", 0.4468, 0.1555, 0.2928]], "relaxed_in": "r²SCAN+rVV10", "starting_structure": "a measured one from the Crystallography Open Database"}, "ground_state": {"method": "r²SCAN+rVV10", "program": "dft", "energy_above_hull_meV_per_atom": 187, "magnetic_order": "none"}, "notes_on_the_results": {"notes": ["Every transition is moved up by 0.98 eV, which makes the least direct gap 4.15 eV, as in HSE06. The band gap in HSE06 is 4.13 eV, and without phonons nothing is absorbed between the two.", "The transition across r²SCAN+rVV10's least direct gap, at the zone-boundary point k = (0, 0.5, 0), is weak: its Kane energy 2|p|²/m is 0.06 eV, as a mean over polarisations. That is summed over the 2 transitions within about 0.03 eV of the lowest. The first transition at that point whose mean Kane energy is 1 eV or more lies 0.89 eV higher.", "Some polarisation reaches 1 per μm at 4.15 eV, and at 4.51 eV all of them do, a spread of 0.36 eV. The first polarisation lies at 19° from b and the last nearly perpendicular to the ab plane, 73° apart.", "Up to 11 eV, the mean ε₂, smoothed by 0.1 eV, has peaks of 1.4 at 4.5 eV, 3.1 at 5.7 eV, 1.8 at 7.1 eV and 1.2 at 8.8 eV.", "The remaining notes are on the crystal's structure and ground state.", "Its volume ends 11% smaller than in the measured structure from which it began. The calculation leaves out thermal and zero-point expansion."]}, "run_times": {"this_property": ["HSE06 single point with band energies (60 atoms, 12 k-points, bands at 7 k-points): 47 s on 16 vCPUs (Intel Xeon).", "r²SCAN+rVV10 single point with independent-particle optics (60 atoms, 36 k-points, 18-point k-mesh for the optics, 219 bands, k·p interpolation between the k-points): 22 s on 16 vCPUs (AMD EPYC).", "r²SCAN+rVV10 single point with independent-particle optics (60 atoms, 36 k-points, 1 k-point for the optics, 81 empty bands): 24 s on 16 vCPUs (AMD EPYC).", "Together these used 25 vCPU-minutes."]}}